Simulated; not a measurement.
{"formula": "CsLaP4O12", "space_group": "P2_1", "property": "the gap and the moments in a hybrid functional", "method": {"name": "a hybrid functional, starting from the crystal as relaxed in r²SCAN", "program": "dft", "settings": {"hybrid": "r2SCANh"}, "run_in": "r²SCANh", "as_run": ["The DFT code calculated the crystal as relaxed in r²SCAN, with no atom moved, in r²SCANh, which has 10% exact exchange at every range, with the rest of exchange and correlation from r²SCAN."], "in_general": "Bands and any moments are made self-consistent in the hybrid from the ground state's magnetic order, with atoms held and without spin–orbit coupling. The less a crystal screens, the more exact exchange it needs. In our tests against 125 nonmagnetic solids' measured gaps, HSE06 was mostly nearer where PBE0 gave under 5 eV, which averaged 0.5 too wide. PBE0 was nearer above. Beyond 6.5 eV both fell short. The DFT code gives the levels and the moments, and our own scripts find the band edges among them."}, "notes": ["The DFT code calculated the crystal as relaxed in r²SCAN, with no atom moved, in r²SCANh, which has 10% exact exchange at every range, with the rest of exchange and correlation from r²SCAN."], "values": {"band_gap_by_r²SCANh_in_eV": 6.97}, "structure": {"cell": {"a": 7.262, "b": 9.34, "c": 8.883, "beta": 99.41}, "sites": [["Cs", "2a", 0.173, 0.0025, 0.1777], ["La", "2a", 0.2968, 0.837, 0.6973], ["P", "2a", 0.1479, 0.4621, 0.5441], ["P", "2a", 0.1956, 0.41, 0.2278], ["P", "2a", 0.4158, 0.6111, 0.072], ["P", "2a", 0.4392, 0.2299, 0.6267], ["O", "2a", 0.0038, 0.8674, 0.8161], ["O", "2a", 0.0355, 0.8883, 0.4897], ["O", "2a", 0.1591, 0.5979, 0.6316], ["O", "2a", 0.2281, 0.4917, 0.3893], ["O", "2a", 0.2291, 0.5382, 0.1157], ["O", "2a", 0.2926, 0.3546, 0.6406], ["O", "2a", 0.3445, 0.2999, 0.2312], ["O", "2a", 0.3458, 0.0893, 0.5931], ["O", "2a", 0.3557, 0.6826, 0.924], ["O", "2a", 0.424, 0.783, 0.4676], ["O", "2a", 0.427, 0.0068, 0.9102], ["O", "2a", 0.4559, 0.7346, 0.1984]], "relaxed_in": "r²SCAN", "starting_structure": "a measured one from the Crystallography Open Database"}, "notes_on_the_results": {"notes": ["Band gap (r²SCANh): 6.97 eV, direct, at Γ. The valence bands are as high at a point near k = (0.2, 0.25, 0.3), to within 0.01 eV. r²SCAN's own gap is 6.07 eV, and direct, at a point near k = (0.16, 0.22, 0.4). Here k is in the reciprocal axes of the conventional cell."]}, "run_times": {"this_calculation": ["r²SCANh single point with band energies (36 atoms, 12 k-points, bands at 9 k-points): 92 s on 16 vCPUs (AMD EPYC)."]}}